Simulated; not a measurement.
{"formula": "Cu2FeSiSe4", "space_group": "I-42m", "property": "altermagnetism and spin splitting", "method": {"name": "r²SCAN", "program": "dft", "known_error": "Its classing of a given order agreed with a second analysis for all 137 antiferromagnets in our tests, so it is as sure as the calculated order and structure."}, "notes": ["These values belong to the calculated collinear order, which may well not be the real one, and another order would have others.", "In the calculated order, spins are opposed in half of the Fe–Fe pairs at 5.56 Å and in half at 6.72 Å. The real crystal's pattern can be another.", "The remaining notes are on the crystal's structure and ground state.", "r²SCAN can choose the wrong magnetic order, or give one to a crystal that really has none."], "caution": "The crystal's structure or ground state is in some doubt; see the notes after the results.", "values": {"is_altermagnet": false, "largest_spin_moment_within_a_sphere_μB": 3.28}, "structure": {"cell": {"a": 5.562, "c": 10.89}, "sites": [["Cu", "4d", 0, 0.5, 0.25], ["Fe", "2a", 0, 0, 0], ["Si", "2b", 0, 0, 0.5], ["Se", "8i", 0.2384, 0.2384, 0.3758]], "relaxed_in": "r²SCAN", "starting_structure": "a calculated one from the Materials Project"}, "ground_state": {"method": "r²SCAN", "program": "dft", "energy_above_hull_meV_per_atom": 19, "magnetic_order": "antiferromagnetic"}, "notes_on_the_results": {"notes": ["It isn't an altermagnet, since a translation takes one spin's atoms to the other's, which makes the two spins' bands the same at every k-point. None of the orders that were searched is one.", "The remaining notes are on the crystal's structure and ground state.", "Without a U, the gap in r²SCAN of a compound with moments on an open d shell can be several times too narrow."]}}